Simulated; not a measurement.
{"material": "amorphous Sb₁₇Ge₁₅Te₄₇S₂₁", "nominal_atomic_percent": {"Ge": 15.0, "S": 21.0, "Sb": 17.0, "Te": 47.0}, "how_its_cells_were_made": "A learned potential (a NEP) cooled 6 melts of about 100 atoms (starting temperature 1200 K) at 0.7 K/ps, under 0.3 GPa, and another, PET-MAD, annealed them. VASP, in r²SCAN+rVV10 without spin, then relaxed each glass's atoms and volume at 0 K. The melts were cooled under a load, which was chosen to bring six trial glasses near their measured densities. So fast a quench leaves more disorder than a real glass has, and the composition may really crystallise or unmix.", "cell": "Number 5 of 6. One cell's values scatter about the glass's.", "atoms_in_the_cell": {"Ge": 15, "S": 21, "Sb": 16, "Te": 46}, "structure": {"method": "A learned potential's quench, last relaxed in r²SCAN+rVV10 by our DFT code.", "cubic_cell_side_angstrom": 14.784, "positions_angstrom": {"Ge": [[6.22, 2.71, 5.44], [12.1, 11.99, 1.36], [1.13, 3.97, 3.63], [1.71, 4.98, 13.84], [14.19, 3.75, 1.84], [6.85, 11.51, 5.57], [5.51, 5.69, 7.11], [11.46, 2.73, 7.8], [4.29, 2.96, 12.86], [13.98, 5.81, 6.57], [9.17, 8.21, 13.3], [7.89, 8.49, 7.06], [5.21, 12.14, 2.44], [14.19, 0.63, 6.8], [4.5, 5.23, 3.6]], "S": [[7.16, 9.31, 5.12], [9.02, 8.03, 0.74], [14.06, 6.96, 4.66], [4.51, 3.5, 0.26], [4.96, 11.98, 6.69], [11.9, 12.91, 12.18], [11.15, 8.66, 3.48], [7.13, 12.54, 3.63], [6.18, 6.13, 2.47], [5.49, 3.49, 7.41], [4.78, 3.04, 3.75], [6.71, 9.28, 8.74], [4.18, 0.73, 12.73], [4.5, 6.5, 8.9], [2.42, 3.73, 11.96], [2.51, 5.51, 2.66], [6.13, 0.53, 5.59], [6.24, 14.73, 9.26], [3.81, 10.81, 3.4], [4.27, 6.47, 5.44], [7.71, 6.25, 7.0]], "Sb": [[12.73, 0.16, 10.62], [2.96, 12.72, 5.27], [12.18, 4.06, 11.16], [6.49, 14.71, 12.54], [14.34, 12.18, 12.77], [4.34, 8.87, 8.02], [12.83, 9.95, 4.8], [7.93, 0.42, 7.45], [11.27, 7.01, 9.44], [4.51, 8.61, 1.06], [6.59, 4.86, 0.33], [11.91, 6.32, 3.55], [6.51, 12.28, 9.27], [8.61, 10.24, 1.78], [1.0, 12.48, 8.82], [11.38, 11.19, 10.41]], "Te": [[12.2, 2.48, 2.91], [13.26, 6.05, 1.02], [0.78, 14.31, 11.35], [8.46, 3.78, 4.77], [9.51, 5.64, 12.78], [3.99, 12.2, 10.71], [6.13, 3.85, 11.31], [14.32, 5.92, 12.21], [14.42, 0.33, 4.07], [11.45, 8.97, 12.2], [5.25, 7.02, 13.58], [13.5, 14.05, 0.42], [8.29, 2.5, 2.29], [2.53, 12.1, 13.98], [8.36, 11.74, 11.5], [0.18, 10.14, 2.96], [8.81, 12.49, 6.98], [2.14, 1.53, 3.88], [11.27, 0.92, 6.08], [10.35, 4.09, 1.31], [10.4, 9.06, 7.63], [0.85, 3.86, 6.23], [4.68, 14.62, 1.72], [9.92, 11.93, 14.7], [1.27, 6.08, 10.05], [13.36, 9.82, 0.74], [14.18, 10.22, 10.6], [1.35, 10.72, 6.31], [2.19, 14.68, 7.44], [13.18, 13.13, 7.91], [9.55, 2.76, 9.63], [9.77, 0.01, 9.99], [6.13, 10.9, 0.28], [7.0, 9.17, 12.23], [13.77, 2.67, 9.14], [11.42, 12.26, 3.86], [14.69, 7.68, 8.27], [2.28, 9.36, 14.26], [0.76, 2.65, 14.77], [11.37, 5.27, 6.93], [3.53, 9.47, 10.66], [7.17, 14.32, 0.57], [7.89, 2.41, 12.84], [8.68, 6.15, 10.18], [12.02, 1.95, 12.91], [1.34, 13.58, 1.23]]}}, "density": {"method": "The volume that VASP's r²SCAN+rVV10 gave after the learned potential's quench.", "known_error": "It was about 4% under the measured density in 32 chalcogenide glasses and films.", "g_per_cm3": 4.92}, "thermal_conductivity": {"method": "Calculated by the harmonic theory of Allen and Feldman, in r²SCAN+rVV10 without spin, by our plane-wave PAW DFT code. That relaxed the cell's atoms again at its volume, to 0.003 eV/Å, and found its force constants by perturbation theory, at 300 eV and Γ. They were interpolated to 4×4×4 wavevectors, with the long-ranged forces of the Born charges. A mode's diffusivity sums its couplings to the others by the heat flux, and we gave that sum's delta function a Gaussian's standard deviation of 0.36 meV, which is four spacings of the lower half of the modes. The modes have Bose–Einstein statistics, and the structure is frozen at every temperature. Anharmonicity, the long free paths of sound waves, any electrons' heat and a film's interfaces are left out.", "known_error": "It usually reads low, and it failed its check on changes. For about 35 chalcogenide glasses and films at room temperature, it gave a median of about 0.75 of the measured value, and 0.6 to 1.15 for eight in ten. Most bulk selenides read about 0.7, as did Ge₂Sb₂Te₅, the best-measured film, while one laboratory's films and two Te-rich glasses mostly read high. It followed the changes among bulk Ge–Ga–Se glasses, but among like tellurides it did worse than assuming none. Other temperatures are unchecked, and many such glasses soften or crystallise below 600 K.", "at_300_k_w_per_m_k": 0.138, "along_x_y_and_z_at_300_k_w_per_m_k": [0.137, 0.13, 0.147], "by_temperature_w_per_m_k": {"100 K": 0.128, "150 K": 0.134, "200 K": 0.136, "250 K": 0.138, "300 K": 0.138, "400 K": 0.139, "500 K": 0.139, "600 K": 0.139}}, "dielectric_response": {"method": "Perturbation theory in r²SCAN+rVV10 by our DFT code, on one shifted k-point, with the ions' part from the harmonic modes at Γ. One soft mode can dominate that part in a cell.", "known_error": "These weren't checked against measurements, and defect levels in a quenched cell's gap can inflate them. In 99 chalcogenide cells the electronic constant was a median 6% above that of a method in VASP, and the static one 9%. In this cell, the program warned that the k-points may be too few for this response.", "electronic_dielectric_constant": 12.7, "static_dielectric_constant": 38.9, "mean_born_charges_e": {"Ge": 2.56, "S": -2.23, "Sb": 3.29, "Te": -0.96}}, "run_times": ["r²SCAN+rVV10 relaxation, perturbation theory with a field and Allen–Feldman sums in our DFT code (98 atoms): 947 s on 16 vCPUs (AMD EPYC)."]}